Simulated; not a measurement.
{"formula": "CaIrPdSn2", "space_group": "P4/nmm", "property": "Mössbauer parameters", "of": {"nucleus": "119Sn"}, "method": {"name": "r²SCAN", "program": "dft", "known_error": "In our tests its isomer shifts missed 27 measured ones by 0.12 mm/s on average, and its splittings were typically a quarter off, and too large for tin(II)."}, "notes": ["The parameters are for atoms at rest. Velocities are for the γ ray of 23.87 keV. The splitting has the sign of eQVzz, for the excited level's tabulated quadrupole moment Q of −132 mb (Stone, IAEA, INDC(NDS)-0833, 2021). A site's number counts its element's sites in the structure's order.", "The isomer shift is against CaSnO₃ or SnO₂, from the density at the nucleus by a straight line that is fitted to the measured shifts of 27 sites. How well it ranks similar crystals hasn't been tested.", "Spin–orbit coupling is left out, which can move the gradients at and beside Ir and Sn. In our tests it moved some heavy elements' by next to nothing, and Bi's in Bi₂Se₃ by over half."], "structure": {"origin_choice": 2, "cell": {"a": 4.602, "c": 10.412}, "sites": [["Ca", "2c", 0.25, 0.25, 0.2476], ["Ir", "2c", 0.25, 0.25, 0.6286], ["Pd", "2a", 0.75, 0.25, 0], ["Sn", "2b", 0.75, 0.25, 0.5], ["Sn", "2c", 0.25, 0.25, 0.8746]], "relaxed_in": "r²SCAN", "starting_structure": "a calculated one from the Open Quantum Materials Database"}, "values": {"sites": {"Sn1": {"isomer_shift_mm_per_s": 1.59, "quadrupole_splitting_mm_per_s": 0.32, "Vzz_1e21_V_per_m2": -3.9, "asymmetry": 0, "Vzz_axis": "along c"}, "Sn2": {"isomer_shift_mm_per_s": 1.72, "quadrupole_splitting_mm_per_s": 0.66, "Vzz_1e21_V_per_m2": -7.99, "asymmetry": 0, "Vzz_axis": "along c (towards a neighbouring Ir)"}}, "mean_isomer_shift_mm_per_s": 1.65}, "ground_state": {"method": "r²SCAN", "program": "dft", "energy_above_hull_meV_per_atom": 23, "magnetic_order": "none"}, "notes_on_the_results": {"notes": ["By Löwdin's projections, Sn1's valence shell holds 1.38 s and 2.74 p electrons, of which the p orbital along the axis of Vzz holds 1.01 electrons, and the two across it 0.86 each on average; Sn2's valence shell holds 1.42 s and 2.90 p electrons, of which the p orbital along the axis of Vzz holds 0.97 electrons, and the two across it 0.97 each on average. These counts move charge from anions to cations, so they compare only between sites with like neighbours, and to about 0.03 electron. In our tests an imbalance of under 0.2 electron followed the gradient poorly. In a few test crystals an s electron was worth about +3.6 mm/s of shift, and a p electron −0.4."]}, "run_times": {"this_property": ["r²SCAN single point with electric field gradients (10 atoms, 1,800 k-points): 32 s on 16 vCPUs (AMD EPYC).", "r²SCAN single point with electric field gradients (10 atoms, 800 k-points): 32 s on 4 vCPUs (AMD EPYC).", "r²SCAN single point (10 atoms, 384 k-points): 28 s on 4 vCPUs (AMD EPYC).", "Together these used 13 vCPU-minutes."]}}